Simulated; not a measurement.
{"formula": "IrPdIn2", "space_group": "Fm-3m", "property": "optical response and colour of a metal", "method": {"name": "r²SCAN", "program": "dft", "known_error": "In our tests on 21 metals, its reflectance near 633 nm missed the measured one by 4 percentage points in the median, but by 19 to 28 in copper, TiN and AuAl₂, and in an earlier test by 38 in VN."}, "notes": ["The spectrum is that of independent particles, without local fields or spin–orbit coupling. The free electrons' damping isn't calculated, but taken as 0.1 eV. The transitions between bands are smeared by 0.1 eV, and their lifetimes, which would smooth peaks and dips, are left out.", "A reflectance is a flat surface's at normal incidence, and the colour is that of its mirror reflection in daylight. They and ε are means over polarisations. The film is free-standing and has that mean ε, and the sunlight is AM1.5G. The sphere is far smaller than the wavelength, and a value for a range is a mean over photon energy. The dip is the lowest clear local minimum from 390 to 750 nm, and its place is only rough.", "The lowest plasmon is taken as the first energy at which ε₁ rises through zero with an ε₂ under 2, or under 5 if that zero is sharp. The strongest peak of energy loss can lie far higher. Over 8 eV ε₁ often grazes zero, so the plasmon can be many eV wide, and another zero could have counted. Its energy hasn't been tested against measurement."], "structure": {"cell": {"a": 6.496}, "sites": [["Ir", "4a", 0, 0, 0], ["Pd", "4b", 0.5, 0.5, 0.5], ["In", "8c", 0.25, 0.25, 0.25]], "relaxed_in": "r²SCAN", "starting_structure": "a calculated one from the Alexandria database"}, "values": {"unscreened_plasma_energy_of_free_electrons_eV": 6.83, "lowest_plasmon_eV": 12.7, "interband_onset_eV": null, "reflectance_percent": {"450 nm": 33, "550 nm": 47, "633 nm": 51, "650 nm": 51}, "permittivity_at_633_nm": {"ε1": -3.3, "ε2": 10}, "dip_in_reflectance": {"wavelength_nm": 450, "reflectance_percent": 33}, "interband_ε2": {"0.5 eV": 32, "0.75 eV": 26, "1 eV": 8.9, "1.25 eV": 7.2, "1.5 eV": 7.4, "2 eV": 9.9, "3 eV": 9.8, "5 eV": 8.7}, "plasmonic_quality_−ε1/ε2_at_633_nm": 0.32, "colour_CIELAB": {"L*": 74, "a*": 1, "b*": 14, "C*": 14}, "sunlight_absorbed_by_an_opaque_piece_percent": 36, "daylight_through_a_10_nm_film_percent": 43, "absorption_of_a_small_sphere_in_water_um2_per_um3": {"400 to 700 nm": 25, "700 to 1350 nm": 7.1}, "mean_interband_ε2_from_800_to_2500_nm": 15}, "ground_state": {"method": "r²SCAN", "program": "dft", "energy_above_hull_meV_per_atom": 59, "magnetic_order": "none"}, "notes_on_the_results": {"notes": ["The mean ε₁ first rises through zero at 2.54 eV, but with an ε₂ of 7.5 that is too damped to count as a plasmon. The lowest zero that is sharp, or has little loss, is the plasmon at 12.70 eV.", "Up to 8 eV, the mean ε₂ of the transitions between bands has local peaks of 9.9 at 2.0 eV, 10 at 3.2 eV and 12 at 5.9 eV. It is already over 1 at 0.3 eV, the lowest energy that is looked at, so no onset is given. A clear window, in which it stays under 1 just above the plasmon, is looked for only where the plasmon lies under 5 eV.", "Between 0.5 and 5 eV, a small sphere of it in water absorbs with its most prominent peak at 3.88 eV, where its cross-section for each volume is 45 μm² per μm³ and ε is 0.62 + 6.8i. The sphere's plasmon needs ε₁ near −3.5 and a small ε₂."]}, "run_times": {"this_property": ["r²SCAN single point with independent-particle optics (4 atoms, 1,024 k-points, 63 bands, k·p interpolation between the k-points): 26 s on 4 vCPUs (Intel Xeon)."]}}